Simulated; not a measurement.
{"subject": "Diffusion of one Y adatom on Co(0001)", "series": ["Adatoms on Co(0001), in which the adatom changes", "Y adatoms on metals' close-packed faces, in which the substrate's metal changes"], "substrate": "The cell has Co₆₄ and one adatom, in 10.06 × 10.06 Å at 60°, and is 22.0 Å high. It was cut from the hcp crystal (a = 2.516 Å in RPBE, and r²SCAN+rVV10's c/a of 1.626), with close-packed rows along x, and its lowest 32 atoms are held. In RPBE the slab's moments of over 0.3 μB are all parallel. The clean slab was relaxed in each semilocal method, also from one random shake, which found nothing lower by over 0.02 eV. No other reconstruction was tried, whatever the real face does.", "method": {"RPBE": "Plane-wave PAW in the DFT code, with a cutoff of 420 eV (the middle of a smooth one), 3 × 3 k-points centred on Γ, Gaussian smearing of 0.15 eV extrapolated to zero, and a dipole correction. Spin is collinear, with a free moment. Each site and saddle is converged to 0.03 eV/Å on DFT's own forces, and each saddle's DFT curvature along its path is negative or nearly zero, unless a doubt says otherwise. Forces had an SCF tolerance of 1e-6 eV an atom, which is looser than the default. Each energy had the default, and the program's search for lower electronic states. In a magnetic slab that search keeps the order of the slab's moments.", "r²SCAN+rVV10": "Converged in the same way at its own lattice constant (-2.1%), with a cutoff of 510 eV. Its points began at RPBE's, and it had no search of its own for other sites or paths.", "search": "The learned potential PET-OMat-S v1.0.0, corrected to this case's 10 RPBE points, proposed the structures. From 6 unlike places it found 2 sites and traced 2 paths between sites, and 6 exchanges with one surface atom, of which DFT followed the lowest if it came within about 0.6 eV of the hops. Every energy here is DFT's, but which sites a saddle joins, and the stability of each point in other directions, rest on that corrected potential. An exchange that DFT didn't follow can still end far below the adatom's lowest site.", "left_out": "The energies have no zero-point or thermal part, and no spin–orbit coupling. The cell is neutral, and the surface has no defects but those named."}, "known_errors": ["Against 87 measured barriers on flat faces, mostly of metals, r²SCAN+rVV10's median error is 26% (0.08 eV), more often too high than too low, which misses our mark of 20%. Between cases that share an adatom or a substrate and differ by over 0.1 eV, it has the right order in 169 of 186 pairs, with a mean error of 47% of the mean difference. The measurements have errors too, and those of different laboratories sometimes differ severalfold. On the 67 that all three have, the median errors are 25% in r²SCAN+rVV10, 26% in PBEsol and 19% in RPBE.", "Against 26 measured adsorption energies of metal atoms, nearly all on metals, r²SCAN+rVV10's median error is 26% (0.53 eV; always guessing the measured median gives 15%), and it binds too strongly in 21. That misses our mark of 10%.", "A harder search from other starts, begun on another potential, was made for 24 random cases of this sort. It changed none of 31 barriers by over 0.03 eV, and 2 more had a value in only one of the searches. Rearranged structures are only met by chance, and it met one over 0.1 eV below the usual search's lowest in 1 of those cases. In one its lowest site was 1.6 eV (20%) higher.", "In 15 random cases on flat metals, two more layers with a finer k-mesh and more vacuum changed barriers by a mean of 0.01 eV (2% of their mean size) and at most 0.03 eV, and adsorption energies by a mean of 0.04 eV (1% or less of their mean size) and at most 0.14 eV. In 1 case the larger cell gave no barrier. In one more the two cells' lowest sites were unlike structures, 2.8 eV apart.", "In 11 random cases on flat metals, a wider cell changed barriers by a mean of 0.01 eV (3% of their mean size) and at most 0.07 eV, and adsorption energies by a mean of 0.04 eV (1% of their mean size) and at most 0.11 eV. In one more the two cells' lowest sites were unlike structures, 1.1 eV apart."], "meanings": "An adsorption energy is from the clean slab and the free atom, and is negative where the atom binds. A barrier for hopping is the highest saddle on the lowest route that was found from the adatom's lowest site to a copy of it, less that site's energy. A structure counts as rearranged, and not as a site, if an atom of the slab has left its place, or if the adatom lies over 2 Å below where it would touch the slab from above (by covalent radii).", "energies_eV": {"barrier for hopping, in the easiest direction": {"RPBE": 0.074, "r²SCAN+rVV10": 0.019}, "adsorption energy": {"RPBE": -4.576, "r²SCAN+rVV10": -5.347}}, "rates_per_second": {"about": "At 25, 100, 250 and 400 °C, for crossing one copy of that saddle from the site that its barrier counts from, by transition-state theory with no tunnelling or recrossing. Every method takes RPBE's prefactors, which treat the adatom alone, on a held slab, as a quantum harmonic oscillator. The prefactors haven't been checked against measurements, and an error of 0.1 eV in a barrier changes a rate 49-fold at 25 °C and 5.6-fold at 400 °C.", "hopping, in the easiest direction": {"prefactor": "1.4e12, 1.4e12, 1.4e12, 1.4e12 (from vibrations of 1.3, 1.3 and 5.3 THz at the site, and 1.3 and 5.3 THz across the saddle)", "RPBE": "7.6e10, 1.4e11, 2.6e11, 3.8e11", "r²SCAN+rVV10": "6.5e11, 7.5e11, 8.9e11, 9.8e11"}}, "routes_in_RPBE": {"barrier for hopping, in the easiest direction": "Routes of this height span the whole plane. On the corrected potential one of them has 2 moves, of 1.5 and 1.3 Å, and advances by (-1.3, 2.2) Å."}, "sites_and_saddles_in_RPBE": {"lowest site": {"place": "an hcp hollow (above an atom of the second layer)", "nearest_neighbours_A": "2 Co at 2.57, 1 Co at 2.58", "height_over_the_clean_slab's_outermost_atom_A": 2.07, "most_displaced_atom_of_the_slab": "Co, by 0.05 Å", "adatom's_Bader_charge_e": 1.26, "adatom's_Hirshfeld_moment_muB_along_the_top_layer's": -0.45, "change_in_the_work_function_eV": -1.59, "atoms_around_the_adatom_A": "Y 0.00 0.00 0.00; Co 1.30 -0.75 -2.09; Co -1.30 -0.75 -2.09; Co 0.00 1.51 -2.09; Co 0.00 -2.87 -2.04; Co 2.49 1.44 -2.04; Co -2.49 1.44 -2.04; Co 0.00 0.00 -4.04"}, "saddle of the hop": {"energy_over_the_lowest_site_eV": 0.074, "place": "0.3 Å from a bridge", "nearest_neighbours_A": "2 Co at 2.51, 1 Co at 2.81", "height_over_the_clean_slab's_outermost_atom_A": 2.09, "most_displaced_atom_of_the_slab": "Co, by 0.06 Å", "adatom's_Bader_charge_e": 1.26, "adatom's_Hirshfeld_moment_muB_along_the_top_layer's": -0.4, "change_in_the_work_function_eV": -1.61, "adatom's_rough_share_of_the_motion_along_the_path": 0.98, "atoms_around_the_adatom_A": "Y 0.00 0.00 0.00; Co 1.31 0.30 -2.12; Co -1.31 0.30 -2.12; Co 0.00 -1.90 -2.07; Co 0.00 2.45 -2.06; Co 2.50 -1.88 -2.06; Co -2.50 -1.88 -2.06; Co 2.50 2.46 -2.08; Co -2.51 2.46 -2.08; Co 0.00 1.02 -4.07"}}, "clean_surface": {"work_function_eV": {"RPBE": 4.75, "r²SCAN+rVV10": 5.11}, "top_layer's_d_band_centre_from_the_Fermi_level_eV": {"RPBE": {"Co": -1.36}}, "largest_Hirshfeld_moment_of_an_atom_muB": {"RPBE": 1.77, "r²SCAN+rVV10": 1.87}}, "free_atom": {"moment_muB": {"RPBE": 1.0, "r²SCAN+rVV10": 1.0}}, "run_times": ["r²SCAN+rVV10 relaxation of a bulk metal in the DFT code (2 atoms): 14 s on 8 vCPUs (AMD EPYC).", "r²SCAN+rVV10 relaxation of a clean slab (64 atoms): 1,000 s on 16 vCPUs (AMD EPYC).", "RPBE relaxation of a bulk metal in the DFT code (2 atoms): 13 s on 8 vCPUs (AMD EPYC).", "RPBE relaxation of a clean slab, 2 runs (64 atoms): 28 to 134 s each on 16 vCPUs (AMD EPYC).", "search for sites and paths on the learned potential PET-OMat-S v1.0.0 (65 atoms): 187 s on 8 vCPUs (AMD EPYC).", "RPBE single points that steer the search in the DFT code, 3 runs (65 atoms): 98 to 484 s each on 16 vCPUs (Intel Xeon).", "search for sites and paths on the learned potential PET-OMat-S v1.0.0, corrected to the DFT points so far, 3 runs (65 atoms): 90 to 301 s each on 8 vCPUs (AMD EPYC).", "RPBE points that settle a minimum, and its search for lower states, in the DFT code, 2 runs (65 atoms): 237 to 329 s each on 16 vCPUs (AMD EPYC, Intel Xeon).", "RPBE points that settle a saddle, and its search for lower states, in the DFT code (65 atoms): 949 s on 16 vCPUs (Intel Xeon).", "RPBE single point of a clean slab, with the search for lower states, in the DFT code (64 atoms): 142 s on 16 vCPUs (AMD EPYC).", "RPBE states of a free atom in the DFT code (1 atoms): 20 s on 8 vCPUs (AMD EPYC).", "RPBE single points for the adatom's vibrations in the DFT code, 2 runs (65 atoms): 377 to 398 s each on 16 vCPUs (AMD EPYC 9755).", "r²SCAN+rVV10 single point of a clean slab, with the search for lower states, in the DFT code (64 atoms): 250 s on 16 vCPUs (AMD EPYC).", "r²SCAN+rVV10 states of a free atom in the DFT code (1 atoms): 197 s on 8 vCPUs (Intel Xeon).", "r²SCAN+rVV10 points that settle a minimum, and its search for lower states, in the DFT code, 2 runs (65 atoms): 450 to 518 s each on 16 vCPUs (AMD EPYC).", "r²SCAN+rVV10 points that settle a saddle, and its search for lower states, in the DFT code (65 atoms): 971 s on 16 vCPUs (Intel Xeon)."]}